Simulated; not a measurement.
{"formula": "Y3Pd7Ga4", "space_group": "C2/m", "property": "plasma frequency and Fermi velocity", "method": {"name": "r²SCAN", "program": "The DFT code and BoltzTraP2 26.3.1", "known_error": "In our tests on 28 metals, its plasma frequencies missed the measured ones by 13% in the median and were mostly too high, most of all in the magnets Fe and FeSn, at 1.7 and 2.6 times the measured."}, "notes": ["BoltzTraP2 interpolated the bands from 5121 irreducible k-points. The sums over the Fermi surface are at 300 K, without spin–orbit coupling. The plasma frequency is Drude's, unscreened. All electrons are taken to have one mean free path λ, which isn't calculated. Correlations that make electrons heavier are left out."], "structure": {"cell": {"a": 15.52, "b": 4.085, "c": 9.575, "beta": 125.17}, "sites": [["Y", "2a", 0, 0, 0], ["Y", "4i", 0.3271, 0, 0.3332], ["Pd", "2c", 0, 0, 0.5], ["Pd", "4i", 0.1633, 0, 0.4253], ["Pd", "4i", 0.3087, 0, 0.9616], ["Pd", "4i", 0.4943, 0, 0.7143], ["Ga", "4i", 0.1135, 0, 0.8356], ["Ga", "4i", 0.3372, 0, 0.729]], "relaxed_in": "r²SCAN", "starting_structure": "a calculated one from the Alexandria database"}, "values": {"plasma_frequency_eV": 3.22, "rms_fermi_velocity_1e5_m_per_s": 4.17, "resistivity_times_mean_free_path_1e-16_ohm_m2": 22.5, "lowest_plasma_frequency_eV": 2.69, "highest_plasma_frequency_eV": 3.93, "resistivity_times_mean_free_path_along_best_axis_1e-16_ohm_m2": 16.0, "resistivity_times_mean_free_path_along_worst_axis_1e-16_ohm_m2": 32.2}, "ground_state": {"method": "r²SCAN", "program": "dft", "energy_above_hull_meV_per_atom": 5, "magnetic_order": "none"}, "notes_on_the_results": {"notes": ["The plasma frequency is 3.93 eV along b, 2.91 at 15° from c and 2.69 at 15° from the normal to the bc plane, with a root mean square of 3.22. On their own k-mesh, these sums have 0.40 states per eV and atom at the Fermi level.", "The resistivity times λ is 16.0 × 10⁻¹⁶ Ω m² along b, 25.1 at 15° from c and 32.2 at 15° from the normal to the bc plane, with a harmonic mean of 22.5."]}, "run_times": {"this_property": ["r²SCAN single point with band energies, 15 runs (14 atoms, 200 k-points): from 17 s (bands at 238 k-points) to 59 s (bands at 854 k-points) on 16 vCPUs, summing to 7.9 min.", "BoltzTraP2, band interpolation and Boltzmann transport, 4 runs (14 atoms): from 3 s (7 bands, 85 irreducible k-points) to 16 s (7 bands, 1,789 irreducible k-points) on 4 vCPUs (AMD EPYC), summing to 26 s.", "BoltzTraP2, band interpolation and Boltzmann transport (14 atoms, 8 bands, 5,121 irreducible k-points): 70 s on 32 vCPUs (AMD EPYC).", "Together these used 2.8 vCPU-hours."]}}